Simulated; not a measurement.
{"formula": "Ba4ZnPu3O12", "space_group": "P-1", "property": "Bader charges", "method": {"name": "r²SCAN+U (U = 1 eV on Pu), with Bader's analysis of the density", "program": "our DFT code", "known_error": "In our tests on over 100 crystals, our DFT code's and VASP's mean charges of an element differed by 0.01 e in the median, and by about 0.3 e at most, in perchlorates, where our DFT code's match a calculation with all the electrons."}, "notes": ["Sites are numbered by element in the order of the structure's list, and are given only where an element's atoms differ by 0.05 e or more.", "A Bader charge is not an oxidation state: in a salt it's usually smaller, and in an alloy it also counts how the atoms share the space.", "Our own script averages the atoms' charges, and gives any maximum of the density on a bond between two like atoms of a non-metal or metalloid to those atoms.", "The values leave out spin–orbit coupling.", "The remaining notes are on the crystal's structure and ground state.", "The crystal's structure is within 0.1 Å of space group I4/m.", "r²SCAN+U can choose the wrong magnetic order, or give one to a crystal that really has none.", "With a U, an order of the f orbitals can distort a crystal far more than it really does."], "caution": "The crystal's structure or ground state is in some doubt; see the notes after the results.", "structure": {"cell": {"a": 7.452, "b": 7.454, "c": 7.465, "alpha": 109.75, "beta": 109.38, "gamma": 109.21}, "sites": [["Ba", "1a", 0, 0, 0], ["Ba", "1e", 0.5, 0.5, 0], ["Ba", "1f", 0.5, 0, 0.5], ["Ba", "1g", 0, 0.5, 0.5], ["Zn", "1b", 0, 0, 0.5], ["Pu", "1c", 0, 0.5, 0], ["Pu", "1d", 0.5, 0, 0], ["Pu", "1h", 0.5, 0.5, 0.5], ["O", "2i", 0.0339, 0.2632, 0.7944], ["O", "2i", 0.2428, 0.2423, 0.4985], ["O", "2i", 0.2468, 0.5388, 0.2848], ["O", "2i", 0.2495, 0.7519, 0.0011], ["O", "2i", 0.2643, 0.965, 0.7289], ["O", "2i", 0.4576, 0.248, 0.2029]], "relaxed_in": "r²SCAN+U (U = 1 eV on Pu)", "starting_structure": "a calculated one from the Alexandria database"}, "values": {"mean_charges_e": {"Ba": 1.59, "Zn": 1.35, "Pu": 2.48, "O": -1.26}, "charges_of_unlike_sites_e": {"Pu1": 2.52, "Pu2": 2.53, "Pu3": 2.38, "O1": -1.22, "O2": -1.32, "O3": -1.28, "O4": -1.27, "O5": -1.21, "O6": -1.29}, "mean_basin_volumes_Å3": {"Ba": 23.6, "Zn": 10.0, "Pu": 14.6, "O": 14.3}}, "ground_state": {"method": "r²SCAN+U", "program": "our DFT code", "energy_above_hull_meV_per_atom": 22, "magnetic_order": "ferrimagnetic"}, "notes_on_the_results": {"notes": ["The remaining notes are on the crystal's structure and ground state.", "The crystal's relaxation began in space group Im-3m with 20 atoms in the primitive cell, and didn't keep that symmetry.", "The ground state's moments on plutonium are the spins alone, without the orbital moments that spin–orbit coupling brings. The real moments on plutonium, and their order, may be quite different, or they may vanish."]}, "run_times": {"this_property": ["Our DFT code, r²SCAN+U single point with Bader charges (20 atoms, 5×5×5 k-mesh, spin-polarised): 84 s on 16 vCPUs (Intel Xeon)."]}}